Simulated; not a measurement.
{"formula": "Ba2CuGa3Al4", "space_group": "P-4m2", "property": "vacancy", "of": {"defect": "Ba vacancy", "charge": 0}, "method": {"name": "r²SCAN supercell, relaxed in a fixed cell", "program": "dft", "known_error": "In 25 pure metals the vacancy's energy was 0.3 eV from the measured one on average and up to 1.1 eV off; no alloy or metallic compound was checked, and of magnetic compounds only two oxides, whose O vacancies were 0.3 and 0.9 eV too high."}, "values": {"formation_energy_with_its_atom_put_in_its_element_eV": null, "element_as": null, "change_of_net_moment_muB": null}, "structure": {"cell": {"a": 4.468, "c": 11.08}, "sites": [["Ba", "2g", 0, 0.5, 0.2457], ["Cu", "1a", 0, 0, 0], ["Ga", "1b", 0.5, 0.5, 0], ["Ga", "2g", 0, 0.5, 0.6357], ["Al", "1c", 0.5, 0.5, 0.5], ["Al", "1d", 0, 0, 0.5], ["Al", "2g", 0, 0.5, 0.8824]], "relaxed_in": "r²SCAN", "starting_structure": "a calculated one from the Alexandria database"}, "ground_state": {"method": "r²SCAN", "program": "dft", "energy_above_hull_meV_per_atom": 61, "magnetic_order": "none"}, "notes_on_the_results": {"notes": ["Its energy isn't settled. Of the 27 atoms over 5.7 Å away, it moves 1 by more than the 0.5 Å that is allowed. The largest such move is Cu's 0.61 Å, so the supercell may be too small for it, or the crystal unstable. In a supercell of 50 atoms that repeats every 10.0 Å, the calculation gave 3.24 eV for the vacancy, against bcc Ba (space group Im-3m). A lone vacancy's energy in this crystal may be very different, so nothing here counts as a value. A learned potential (PET-OMat) gave DFT its first guess."]}, "run_times": {"this_property": ["The learned potential PET-OMat, relaxations of a supercell with a vacancy (49 atoms, 1 defect position): 40 s on 16 vCPUs (AMD EPYC).", "r²SCAN relaxation in a fixed cell, 3 runs (18 k-points): from 80 s (50 atoms, 6 steps) to 3.3 min (49 atoms, 12 steps) on 16 vCPUs (Intel Xeon), summing to 6.7 min.", "r²SCAN single point, 7 runs: from 36 s (49 atoms, 18 k-points) to 5.7 min (50 atoms, 144 k-points) on 16 vCPUs, summing to 18 min.", "r²SCAN single point, 2 runs (10 atoms): 31 s (90 k-points) and 3.5 min (720 k-points) on 4 vCPUs (Intel Xeon).", "Together these used 6.9 vCPU-hours.", "Its runs, timed or not, include those on the perfect crystal, but not any shared ones behind its element's energy."]}}